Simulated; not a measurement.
{"formula": "Ra3Mn2O8", "space_group": "R-3m", "property": "electric field gradients and quadrupole couplings", "method": {"name": "r²SCAN+U (U = 1.7 eV on Mn)", "program": "dft", "known_error": "In our tests on 74 crystals, none a known magnet or with a U, 83 quadrupole couplings lay typically 10% from the measured ones, but small ones can be far off, and in four salts with nearly degenerate d orbitals Fe's Mössbauer splittings were mostly 1.6 to 3 times too large."}, "notes": ["The gradients are for atoms at rest. Vzz is the tensor's principal value of largest size. A coupling is the size of eQVzz/h, for the isotope's tabulated quadrupole moment Q (Stone, IAEA, INDC(NDS)-0833, 2021). A site's number counts its element's sites in the structure's order.", "We haven't compared a gradient at Ra1 and Ra2 with measurement, so the known error doesn't cover it.", "The gradients are those of the magnetic state, whose order, uneven filling of the orbitals or slight distortion can give a site a gradient or an asymmetry that the structure's symmetry forbids. Where it makes a site's atoms differ, the largest is given. An NQR line leaves out the hyperfine field of that order, which would split it.", "The values leave out spin–orbit coupling.", "The remaining notes are on the crystal's structure and ground state.", "Nearly all the compounds of Ra from which the hull is built are copies of like elements' compounds, so a missing competing phase is likelier than usual.", "In our tests on oxides, the gap in r²SCAN with a U missed measured ones by 0.5 eV on average, and was about as often too wide as too narrow.", "r²SCAN+U can choose the wrong magnetic order, or give one to a crystal that really has none."], "caution": "The crystal's structure or ground state is in some doubt; see the notes after the results.", "structure": {"cell": {"a": 5.837, "c": 22.016}, "sites": [["Ra", "3a", 0, 0, 0], ["Ra", "6c", 0, 0, 0.2078], ["Mn", "6c", 0, 0, 0.4074], ["O", "6c", 0, 0, 0.3313], ["O", "18h", 0.1579, 0.8421, 0.5662]], "relaxed_in": "r²SCAN+U (U = 1.7 eV on Mn)", "starting_structure": "a guess, made by putting other elements into another crystal's structure, with its cell estimated from like compounds, by learned potentials and a fit to DFT's volumes"}, "values": {"sites": {"Ra1": {"Vzz_1e21_V_per_m2": -41.2, "asymmetry": 0.0}, "Ra2": {"Vzz_1e21_V_per_m2": -3.58, "asymmetry": 0.0}, "Mn": {"Vzz_1e21_V_per_m2": 0.65, "asymmetry": 0.0, "Vzz_axis": "along c (towards a neighbouring O)", "isotope": "55Mn", "quadrupole_coupling_size_MHz": 5.21, "highest_NQR_line_MHz": 1.56}, "O1": {"Vzz_1e21_V_per_m2": 6.99, "asymmetry": 0.0, "isotope": "17O", "quadrupole_coupling_size_MHz": 4.32, "highest_NQR_line_MHz": 1.3}, "O2": {"Vzz_1e21_V_per_m2": 7.53, "asymmetry": 0.19, "isotope": "17O", "quadrupole_coupling_size_MHz": 4.66, "highest_NQR_line_MHz": 1.39}}}, "ground_state": {"method": "r²SCAN+U", "program": "dft", "energy_above_hull_meV_per_atom": 1, "magnetic_order": "antiferromagnetic"}, "notes_on_the_results": {"notes": ["By Löwdin's projections, Mn's d orbitals hold 5.10 electrons, and dxy + dx²−y² − (dxz + dyz)/2 − dz² is +0.04, with z along the axis of Vzz. These counts move charge from anions to cations, so they compare only between sites with like neighbours, and to about 0.03 electron. A positive imbalance makes Vzz more positive, but uneven p orbitals, which aren't counted, often outweigh it.", "The remaining notes are on the crystal's structure and ground state.", "The electrons with a U may settle in several states, and this is the lowest that a search found in this cell."]}, "run_times": {"this_property": ["r²SCAN+U single point with electric field gradients (13 atoms, 196 k-points, spin-polarised): 69 s on 4 vCPUs (Intel Xeon).", "r²SCAN+U single point (13 atoms, 196 k-points, spin-polarised): 2.5 min on 4 vCPUs (Intel Xeon).", "Together these used 14 vCPU-minutes."]}}